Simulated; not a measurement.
{"formula": "Tl6CdI2Br6", "space_group": "Fm-3m", "property": "refractive index and optical absorption", "method": {"name": "r²SCAN+rVV10 by independent particles, moved to HSE06's gap, without excitons, local fields, phonons or spin–orbit coupling", "program": "dft", "known_error": "In our tests on 54 crystals with direct gaps over 1.2 eV, it missed the refractive index measured below the gap by 3% on average, while Abbe numbers were about a quarter too high, and absorption near the edge was often only half the measured."}, "notes": ["If p, d or f levels of Tl and I form a band edge, spin–orbit coupling mixes them, which can brighten a weak or forbidden transition, though not one that parity forbids.", "The onsets share the error of HSE06's gap. In our tests on ten halides of Tl or Pb, HSE06 without spin–orbit coupling missed the measured gap by 0.3 eV on average, either way.", "In our tests on five halides of Tl or Pb, HSE06's gap with the coupling was 0.4 to 1.0 eV narrower than the measured one.", "The remaining notes are on the crystal's structure and ground state.", "Without spin–orbit coupling, the gap in r²SCAN+rVV10 of a halide of Tl or Pb is typically about 10% too narrow.", "With spin–orbit coupling a gap in r²SCAN+rVV10 is usually too narrow, so it needn't be nearer the real one than the gap without."], "caution": "Some of these results are doubtful; see the notes after them.", "values": {"refractive_index_at_long_wavelengths": 2.14, "electronic_permittivity": 4.58, "refractive_index_at_589_nm": 2.26, "abbe_number": 12, "onset_of_direct_absorption_at_1_per_μm_eV": 3.21, "onset_above_band_gap_eV": 0.14, "onset_of_direct_absorption_at_10_per_μm_eV": 3.85, "direct_absorption_at_589_nm_per_μm": 0, "efficiency_of_an_ideal_solar_cell_0.5_μm_thick_by_direct_absorption_percent": 2.8}, "structure": {"cell": {"a": 13.351}, "sites": [["Tl", "24d", 0, 0.25, 0.25], ["Cd", "4a", 0, 0, 0], ["I", "8c", 0.25, 0.25, 0.25], ["Br", "24e", 0.2115, 0, 0]], "relaxed_in": "r²SCAN+rVV10", "starting_structure": "a calculated one, made by putting other elements into a structure from the Materials Project or the Crystallography Open Database and relaxing it with the learned potential PET-OMat"}, "ground_state": {"method": "r²SCAN+rVV10", "program": "dft", "energy_above_hull_meV_per_atom": 73, "magnetic_order": "none"}, "notes_on_the_results": {"notes": ["Every transition is moved up by 0.41 eV, which makes the least direct gap 3.07 eV, as in HSE06. That is also its band gap.", "The transition across r²SCAN+rVV10's least direct gap, at Γ, is weak: its Kane energy 2|p|²/m is 0.29 eV, as a mean over polarisations. Several states lie at each end, and the Kane energy is summed over those at one end. The first transition at that point whose mean Kane energy is 1 eV or more lies 0.13 eV higher.", "Up to 10 eV, the mean ε₂, smoothed by 0.1 eV, has peaks of 9.3 at 4.9 eV and 5.4 at 9.2 eV.", "Sunlight (AM1.5G) offers 1.5 mA/cm² above the band gap of 3.07 eV, of which a film 500 nm thick on a mirror, with no reflection at its front, absorbs 1.1. With only the radiative loss of a perfect absorber with that gap, a film's efficiency would be 2.8%.", "Spin–orbit coupling, which is left out, narrows the least direct gap by 0.57 eV, and may move the onsets by as much. The Abbe number would be lower, with the edge so near to blue light. A solar cell's efficiency could be far from this one."]}, "run_times": {"this_property": ["HSE06 single point with band energies (15 atoms, 16 k-points, bands at 1 k-point): 15 s on 16 vCPUs (Intel Xeon).", "r²SCAN+rVV10 single point with independent-particle optics (15 atoms, 3×3×3 k-mesh, 187 bands, k·p interpolation between the k-points): 2.0 min on 4 vCPUs (Intel Xeon).", "r²SCAN+rVV10 single point with independent-particle optics (15 atoms, 3×3×3 k-mesh, 1 k-point for the optics, 39 empty bands): 61 s on 4 vCPUs (Intel Xeon).", "Together these used 16 vCPU-minutes."]}}